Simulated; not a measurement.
{"formula": "La2MgAg3Al4", "space_group": "P-4m2", "property": "relaxed structure and formation energy", "method": {"name": "r²SCAN", "program": "dft", "known_error": "On alloys and other crystals with few anions or none in our tests, it missed measured formation enthalpies by 0.05 eV per atom and volumes by 1.5% on average. Its competing phases and elements may have used any of our builds. Put on one zero, their energies agreed within 0.13 meV per atom in nine of ten, but about one magnetic run in fifty ended in another state."}, "notes": ["A learned potential took the relaxation's first steps, and DFT finished it. No distortion of lower symmetry was looked for, except any that an order of spins or orbitals brings, so the crystal may be unstable against one.", "The hull is built from a list of measured and predicted phases of these elements, in the same method. Most of those were relaxed by a learned potential and then loosely by DFT, which in a few left the potential's cell as it was.", "In our tests the cohesive energies of 22 transition metals missed by 0.4 eV per atom on average, and a compound carries its elements' errors in proportion.", "The states at the Fermi level are averaged over about 0.1 eV.", "A label such as Ag1 counts that element's sites, in the structure's order.", "The formation energy is relative to double hcp La, hcp Mg, fcc Ag and fcc Al.", "Our list of phases has no other structure of this formula, so none was compared."], "values": {"formation_energy_eV_per_atom": -0.36, "energy_above_hull_meV_per_atom": 58, "cohesive_energy_eV_per_atom": 3.61, "band_gap_eV": 0.0, "states_at_fermi_level_per_eV_per_atom": 0.51, "unenhanced_sommerfeld_coefficient_mJ_per_K2_per_mol_of_atoms": 1.21, "density_g_per_cm3": 5.56, "volume_Å3_per_atom": 21.91, "magnetic_order": "none", "dimensions_of_bonding": 3, "is_polar": false, "nearest_neighbours_Å": {"Ag–Al": 2.55, "Mg–Al": 2.75, "La–Al": 3.37}, "neighbours": {"La": "8 Al (4 at 3.37 and 4 at 3.51 Å), 6 Ag (4 at 3.40 and 2 at 3.62 Å) and 2 Mg at 3.62 Å", "Mg": "4 Al at 2.75 Å, 4 Ag at 3.13 Å and 4 La at 3.62 Å [distorted cuboctahedron]", "Ag1": "4 Al at 2.75 Å, 4 Mg at 3.13 Å and 4 La at 3.62 Å [distorted cuboctahedron]", "Ag2": "5 Al (1 at 2.55 and 4 at 2.62 Å) and 4 La at 3.40 Å", "Al1 and Al2": "4 Ag at 2.62 Å, 4 Al at 3.13 Å and 4 La at 3.51 Å", "Al3": "3 Ag (1 at 2.55 and 2 at 2.75 Å), 2 Mg at 2.75 Å and 4 La at 3.37 Å"}, "lowest_mixture_of_other_formulas": [{"formula": "La3Ag2Al7", "space_group": "R-3m", "share_of_atoms": 0.622, "formation_energy_eV_per_atom": -0.496, "structure_is_by_analogy": true}, {"formula": "LaMg2Ag4", "space_group": "I4/mmm", "share_of_atoms": 0.207, "formation_energy_eV_per_atom": -0.273, "structure_is_from": "OQMD"}, {"formula": "La2Ag5Al5", "space_group": "Pmmm", "share_of_atoms": 0.089, "formation_energy_eV_per_atom": -0.394, "structure_is_from": "Alexandria"}, {"formula": "MgAg", "space_group": "Pm-3m", "share_of_atoms": 0.082, "formation_energy_eV_per_atom": -0.211, "structure_is_from": "the Materials Project"}], "energy_above_that_mixture_meV_per_atom": 58}, "structure": {"cell": {"a": 4.431, "c": 11.16}, "sites": [["La", "2g", 0, 0.5, 0.2565], ["Mg", "1a", 0, 0, 0], ["Ag", "1b", 0.5, 0.5, 0], ["Ag", "2g", 0, 0.5, 0.6259], ["Al", "1c", 0.5, 0.5, 0.5], ["Al", "1d", 0, 0, 0.5], ["Al", "2g", 0, 0.5, 0.8546]], "relaxed_in": "r²SCAN", "before_relaxation": {"source": "a calculated one from the Alexandria database", "space_group": "P-4m2", "cell": {"a": 4.415, "c": 11.359}, "sites": [["La", "2g", 0, 0.5, 0.2562], ["Mg", "1a", 0, 0, 0], ["Ag", "1b", 0.5, 0.5, 0], ["Ag", "2g", 0, 0.5, 0.6273], ["Al", "1c", 0.5, 0.5, 0.5], ["Al", "1d", 0, 0, 0.5], ["Al", "2g", 0, 0.5, 0.8535]]}}, "notes_on_the_results": {"notes": ["No lower state came from starting with parallel or opposed spins."]}, "run_times": {"relaxation_and_ground_state": ["The learned potential PET-MAD, first guess at the structure, which DFT may not use (10 atoms): 14 s on 4 vCPUs (Intel Xeon).", "r²SCAN single point, 9 runs: from 8 s (10 atoms, 144 k-points, light settings) to 48 s (20 atoms, 72 k-points, spin-polarised, light settings) on 4 vCPUs (AMD EPYC), summing to 4.4 min.", "r²SCAN single point, 2 runs (20 atoms, 72 k-points, spin-polarised, light settings): 19 to 21 s each on 16 vCPUs (AMD EPYC).", "r²SCAN relaxation, 2 runs (10 atoms, 4 steps): 12 s (196 k-points) and 12 s (384 k-points) on 16 vCPUs (AMD EPYC).", "r²SCAN single point with band energies (10 atoms, 196 k-points, bands at 121 k-points): 11 s on 16 vCPUs (AMD EPYC).", "Together these used 38 vCPU-minutes."]}}